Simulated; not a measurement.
{"formula": "Li3Ca2TaSe6", "space_group": "C2/m", "property": "effective masses", "method": {"name": "r²SCAN without spin–orbit coupling or phonons, as the bare bands' conductivity masses, averaged over each edge's carriers at 300 K", "program": "The DFT code and BoltzTraP2 26.3.1", "known_error": "In our tests against HSE06 with spin–orbit coupling, r²SCAN's mean masses were 8% off for the electrons of 12 semiconductors and 13% off for the holes of nine, which were mostly too light."}, "notes": ["A carrier's mass is the harmonic mean over directions.", "The distance to the next band is the least at one k-point, among the states within 0.1 eV of the edge.", "Spin–orbit coupling on its heavy atoms can change the masses markedly.", "Coordinates of k are in the reciprocal axes of the conventional cell.", "The remaining notes are on the crystal's structure and ground state.", "The gap in r²SCAN is typically 20 to 30% too narrow, by our tests.", "With spin–orbit coupling a gap in r²SCAN is usually too narrow, so it needn't be nearer the real one than the gap without."], "values": {"electron_mass_mₑ": 0.98, "electron_masses_by_direction_mₑ": {"at 5° from [10−1]": 0.82, "along b": 1.1, "at 7° from [101]": 1.1}, "electron_density_of_states_mass_mₑ": 1.5, "effective_density_of_conduction_states_at_300_K_per_cm3": 4.7e+19, "conduction_bottom_at": "zone-boundary point k = (0.5, 0.5, −0.5)", "distance_to_the_next_conduction_band_eV": 0.16, "hole_mass_mₑ": 0.69, "hole_masses_by_direction_mₑ": {"at 4° from the normal to the ab plane": 0.3, "along b": 2.0, "at 4° from a": 2.2}, "hole_density_of_states_mass_mₑ": 1.9, "effective_density_of_valence_states_at_300_K_per_cm3": 6.7e+19, "valence_top_at": "Γ", "distance_to_the_next_valence_band_eV": 0.02}, "structure": {"cell": {"a": 6.947, "b": 12.173, "c": 6.746, "beta": 109.41}, "sites": [["Li", "2a", 0, 0, 0], ["Li", "4g", 0, 0.3545, 0], ["Ca", "4h", 0, 0.1695, 0.5], ["Ta", "2d", 0, 0.5, 0.5], ["Se", "4i", 0.2718, 0, 0.7376], ["Se", "8j", 0.2293, 0.3508, 0.7477]], "relaxed_in": "r²SCAN", "starting_structure": "a calculated one from the Alexandria database"}, "ground_state": {"method": "r²SCAN", "program": "dft", "energy_above_hull_meV_per_atom": 38, "magnetic_order": "none"}, "run_times": {"this_property": ["r²SCAN single point with band energies, 5 runs (12 atoms, 36 k-points): from 13 s (bands at 262 k-points) to 36 s (bands at 301 k-points) on 16 vCPUs (Intel Xeon), summing to 1.9 min.", "r²SCAN single point with band energies (12 atoms, 36 k-points, bands at 1 k-point): 24 s on 4 vCPUs (Intel Xeon).", "BoltzTraP2, band interpolation and Boltzmann transport (12 atoms, 5 bands, 591 irreducible k-points): 7 s on 4 vCPUs (Intel Xeon).", "Together these used 32 vCPU-minutes."]}}